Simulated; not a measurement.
{"formula": "Pd6Sb2P", "space_group": "P-62m", "property": "relaxed structure and formation energy", "method": {"name": "r²SCAN", "program": "dft", "known_error": "On compounds other than oxides and halides in our tests, it missed measured formation enthalpies by 0.06 eV per atom and volumes by 1.6% on average. Its competing phases and elements may have used any of our builds. Put on one zero, their energies agreed within 0.13 meV per atom in nine of ten, but about one magnetic run in fifty ended in another state."}, "notes": ["A learned potential took the relaxation's first steps, and DFT finished it. No distortion of lower symmetry was looked for, except any that an order of spins or orbitals brings, so the crystal may be unstable against one.", "The values with spin–orbit coupling rest on a further run, with no atom moved. All the others leave it out.", "The hull is built from a list of measured and predicted phases of these elements, in the same method. Most of those were relaxed by a learned potential and then loosely by DFT, which in a few left the potential's cell as it was.", "In our tests the cohesive energies of 22 transition metals missed by 0.4 eV per atom on average, and a compound carries its elements' errors in proportion.", "The states at the Fermi level are averaged over about 0.1 eV.", "A label such as Pd1 counts that element's sites, in the structure's order.", "Our list of phases has no other structure of this formula, so none was compared."], "values": {"formation_energy_eV_per_atom": -0.414, "energy_above_hull_meV_per_atom": 56, "cohesive_energy_eV_per_atom": 4.09, "band_gap_eV": 0.0, "states_at_fermi_level_per_eV_per_atom": 0.55, "unenhanced_sommerfeld_coefficient_mJ_per_K2_per_mol_of_atoms": 1.28, "density_g_per_cm3": 10.15, "volume_Å3_per_atom": 16.59, "magnetic_order": "none", "formation_energy_with_spin_orbit_eV_per_atom": -0.408, "band_gap_with_spin_orbit_eV": 0.0, "states_at_fermi_level_with_spin_orbit_per_eV_per_atom": 0.54, "dimensions_of_bonding": 3, "is_polar": false, "nearest_neighbours_Å": {"Pd–P": 2.47, "Pd–Sb": 2.66}, "neighbours": {"Pd1": "2 P at 2.47 Å, 2 Sb at 2.66 Å and 8 Pd (2 at 2.90, 4 at 2.92 and 2 at 3.18 Å)", "Pd2": "1 P at 2.61 Å, 4 Sb at 2.82 Å and 6 Pd (4 at 2.92 and 2 at 3.18 Å)", "Sb": "9 Pd (3 at 2.66 and 6 at 2.82 Å)", "P": "9 Pd (6 at 2.47 and 3 at 2.61 Å) [PPd₉ tricapped trigonal prism]"}, "shortest_distances_of_other_pairs_Å": {"Sb–Sb": 3.63}, "lowest_mixture_of_other_formulas": [{"formula": "Pd3P", "space_group": "Pnma", "share_of_atoms": 0.444, "formation_energy_eV_per_atom": -0.509, "structure_is_from": "the Materials Project"}, {"formula": "Pd2Sb", "space_group": "Cmc2_1", "share_of_atoms": 0.333, "formation_energy_eV_per_atom": -0.446, "structure_is_from": "the Materials Project"}, {"formula": "PdSb", "space_group": "P6_3/mmc", "share_of_atoms": 0.222, "formation_energy_eV_per_atom": -0.429, "structure_is_from": "the Materials Project"}], "energy_above_that_mixture_meV_per_atom": 56}, "structure": {"cell": {"a": 6.888, "c": 3.633}, "sites": [["Pd", "3f", 0.2429, 0, 0], ["Pd", "3g", 0.621, 0, 0.5], ["Sb", "2c", "1/3", "2/3", 0], ["P", "1b", 0, 0, 0.5]], "relaxed_in": "r²SCAN", "before_relaxation": {"source": "a calculated one from the Alexandria database", "space_group": "P-62m", "cell": {"a": 6.98, "c": 3.604}, "sites": [["Pd", "3f", 0.2429, 0, 0], ["Pd", "3g", 0.6195, 0, 0.5], ["Sb", "2c", "1/3", "2/3", 0], ["P", "1b", 0, 0, 0.5]]}}, "notes_on_the_results": {"notes": ["The formation energy is relative to fcc Pd (ferromagnetic in r²SCAN, unlike the real metal; the moments lower that metal by about 10 meV per Pd atom), rhombohedral Sb and black P (measured enthalpies usually start from red P or else from white P, which lies higher).", "No lower state came from starting with parallel spins."]}, "run_times": {"relaxation_and_ground_state": ["The learned potential PET-MAD, first guess at the structure, which DFT may not use (9 atoms): 14 s on 4 vCPUs (AMD EPYC).", "r²SCAN single point, 5 runs (9 atoms): from 9 s (250 k-points, light settings) to 17 s (686 k-points) on 4 vCPUs (AMD EPYC), summing to 68 s.", "r²SCAN relaxation (9 atoms, 360 k-points, 7 steps): 31 s on 4 vCPUs (AMD EPYC).", "r²SCAN relaxation (9 atoms, 686 k-points, 5 steps): 14 s on 16 vCPUs (AMD EPYC).", "r²SCAN single point with band energies (9 atoms, 396 k-points, bands at 148 k-points): 11 s on 16 vCPUs (AMD EPYC).", "r²SCAN single point with density of states (9 atoms, 200 k-points, 1,600-point k-mesh for the density of states): 29 s on 4 vCPUs (AMD EPYC).", "r²SCAN+SOC single point with density of states (9 atoms, 200 k-points, 1,600-point k-mesh for the density of states): 25 s on 16 vCPUs (AMD EPYC).", "Together these used 23 vCPU-minutes."]}}